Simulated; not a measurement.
{"material": "Mn in Cu", "family": "solutes and stacking faults in copper", "design": {"metal": "Cu", "solute": "Mn"}, "subject": "A solute's effect on the intrinsic stacking fault of an fcc metal", "method": "The DFT code: r²SCAN with PAW at 420 eV and Gaussian smearing of 0.2 eV, extrapolated to none. Periodic stacks of six close-packed layers of four atoms, with and without an intrinsic fault, have their atoms relaxed in a fixed cell, on a mesh of 15×15×5 k-points, or 17×17×6 in Cu. A solute's volume comes from the stress in a cube of 108 atoms, which the learned potential PET-OMat relaxes first. It has 6×6×6 k-points, or 3×3×3 where a solute off centre leaves too little symmetry, which moved three solutes' volumes by 0.3 to 0.8 Å³. Solutes from Ti to Co, Nb to Ru and Ta to Os are given a starting spin. If PET-OMat finds that a rattle lowers any stack with the solute, all four start from its rattled minima. Those stacks, and the ones with spin in Ag or Au, have 11×11×4 k-points, or 13×13×5 in Cu. Those with Fe or Co have 9×9×3, which moved their unrelaxed slopes by under 0.2 mJ/m². They are also relaxed from four random fillings of that atom's d shell, and the lowest state counts.", "check_against_measurements": {"summary": "Six pure metals' faults were compared with the medians of electron microscopy's values (among them Cockayne 1971, Stobbs 1971, Jenkins 1972, Carter 1977, Mills 1989 and Balk 2001), and the ratio between two of them was about 30% off. Five solutes' slopes were 1.6 mJ/m² off for each at.%, against 2.7 for predicting no change: Sn in Ag (Ruff 1967), and in Cu, where ours were all steeper, Al (Carter 1977 and others), Mn (Phil. Mag. A 56, 161, 1987), Zn (Howie 1961) and Ge (J. Phys. Soc. Japan 18 Suppl. II, 118, 1963), the last two being single alloys of 8 to 10 at.% that we set against other studies' pure Cu. A sixth, Mg in Al (Kritzinger 1967), whose measured change is within its own error, was missed by 36. Those slopes took the pure metal as the zero. After tests in thicker stacks the third layer replaced it, and the same five are then 0.95 mJ/m² off, which is no fresh test. Differences between solutes were tested only within Cu, while nothing checks a solute in Au or the added volume.", "properties": {"slope of the stacking-fault energy": {"bar": "missed, with an error of 1.6 mJ/m² on five solutes in Cu and Ag, which is just at the bar and beats the 2.7 of predicting no change, though counting an imprecise measurement in Al would make both about 15, and the slope's zero has since been changed", "least_change_taken_as_resolved": "2.4 mJ/m² per at.%"}}}, "limits": "All is at 0 K. The solute takes the place of a metal atom and lies at random, so it doesn't gather at the fault, and whether it would dissolve or precipitate isn't tested. Each solute has six images of itself two bond lengths away in its layer, with their spins parallel. The third layer is the slope's zero, which leaves out whatever the solute does from afar, as by swelling the lattice. For six solutes in Cu, five of them picked since their third layer lay far from the pure metal's value, stacks of twelve layers gave slopes within 1.0 mJ/m² of these with their own farthest layer as the zero, and within 2.6 with the pure metal as the zero. All four slopes that were checked in Cu were 0.4 to 1.2 mJ/m² too negative, so the sign of a slope smaller than that is unsure. Lower states are sought only in the stacks with Fe or Co, from four other starts, which may miss one. Any other cell with spin starts from one state.", "values": [{"property": "volume that one dissolved atom adds", "value": 3.477, "unit": "Å³"}, {"property": "stacking-fault energy of the pure metal", "value": 51.074, "unit": "mJ/m²"}, {"property": "slope of the stacking-fault energy", "value": -0.413, "unit": "mJ/m² per at.%"}], "report": "Cu is fcc here, with a = 3.577 Å and a bulk modulus of 163 GPa.\nIn the grain, Mn (in place of one Cu, 12 neighbours at 2.56 Å and the next at 3.57, +3.9 µB) changes the volume by +3.48 Å³, or +30% of one Cu atom's. The learned potential PET-OMat relaxed that cell, and r²SCAN relaxed it further.\nAt 0 K, the intrinsic stacking fault of pure Cu costs 51.1 mJ/m². With Mn as a quarter of the first, second or third layer from the fault, it costs 43.6, 40.6 or 44.7. In so thin a stack the solute's images can shift all three alike, so the third is taken as the zero. A random solution has the first two's differences from it on both sides of the fault, so each at.% changes the fault's energy by -0.41 mJ/m².\nMn started with a spin, and keeps 3.9 µB with no fault, and 3.9, 3.9 and 3.9 µB with one.", "cells": [{"cell": "clean grain", "dft_version": "0.2.0", "k_mesh": [6, 6, 6], "energy_eV": -716173.368090774, "stress_GPa": [[-0.0239, 0.0, -0.0], [0.0, -0.0239, -0.0], [-0.0, -0.0, -0.0239]], "total_site_moment_bohr_magnetons": 0.0, "start_made_by": "the ideal lattice", "start_angstrom": {"symbols": ["Cu", "Cu", "Cu", "Cu", "Cu", "Cu", "Cu", "Cu", "Cu", "Cu", "Cu", "Cu", "Cu", "Cu", "Cu", "Cu", "Cu", "Cu", "Cu", "Cu", "Cu", "Cu", "Cu", "Cu", "Cu", "Cu", "Cu", "Cu", "Cu", "Cu", "Cu", "Cu", "Cu", "Cu", "Cu", "Cu", "Cu", "Cu", "Cu", "Cu", "Cu", "Cu", "Cu", "Cu", "Cu", "Cu", "Cu", "Cu", "Cu", "Cu", "Cu", "Cu", "Cu", "Cu", "Cu", "Cu", "Cu", "Cu", "Cu", "Cu", "Cu", "Cu", "Cu", "Cu", "Cu", "Cu", "Cu", "Cu", "Cu", "Cu", "Cu", "Cu", "Cu", "Cu", "Cu", "Cu", "Cu", "Cu", "Cu", "Cu", "Cu", "Cu", "Cu", "Cu", "Cu", "Cu", "Cu", "Cu", "Cu", "Cu", "Cu", "Cu", "Cu", "Cu", "Cu", "Cu", "Cu", "Cu", "Cu", "Cu", "Cu", "Cu", "Cu", "Cu", "Cu", "Cu", "Cu", "Cu"], "cell": [[10.7304, 0.0, 0.0], [0.0, 10.7304, 0.0], [0.0, 0.0, 10.7304]], "positions": [[0.0, 0.0, 0.0], [0.0, 1.7884, 1.7884], [1.7884, 0.0, 1.7884], [1.7884, 1.7884, 0.0], [0.0, 0.0, 3.5768], [0.0, 1.7884, 5.3652], [1.7884, 0.0, 5.3652], [1.7884, 1.7884, 3.5768], [0.0, 0.0, 7.1536], [0.0, 1.7884, 8.942], [1.7884, 0.0, 8.942], [1.7884, 1.7884, 7.1536], [0.0, 3.5768, 0.0], [0.0, 5.3652, 1.7884], [1.7884, 3.5768, 1.7884], [1.7884, 5.3652, 0.0], [0.0, 3.5768, 3.5768], [0.0, 5.3652, 5.3652], [1.7884, 3.5768, 5.3652], [1.7884, 5.3652, 3.5768], [0.0, 3.5768, 7.1536], [0.0, 5.3652, 8.942], [1.7884, 3.5768, 8.942], [1.7884, 5.3652, 7.1536], [0.0, 7.1536, 0.0], [0.0, 8.942, 1.7884], [1.7884, 7.1536, 1.7884], [1.7884, 8.942, 0.0], [0.0, 7.1536, 3.5768], [0.0, 8.942, 5.3652], [1.7884, 7.1536, 5.3652], [1.7884, 8.942, 3.5768], [0.0, 7.1536, 7.1536], [0.0, 8.942, 8.942], [1.7884, 7.1536, 8.942], [1.7884, 8.942, 7.1536], [3.5768, 0.0, 0.0], [3.5768, 1.7884, 1.7884], [5.3652, 0.0, 1.7884], [5.3652, 1.7884, 0.0], [3.5768, 0.0, 3.5768], [3.5768, 1.7884, 5.3652], [5.3652, 0.0, 5.3652], [5.3652, 1.7884, 3.5768], [3.5768, 0.0, 7.1536], [3.5768, 1.7884, 8.942], [5.3652, 0.0, 8.942], [5.3652, 1.7884, 7.1536], [3.5768, 3.5768, 0.0], [3.5768, 5.3652, 1.7884], [5.3652, 3.5768, 1.7884], [5.3652, 5.3652, 0.0], [3.5768, 3.5768, 3.5768], [3.5768, 5.3652, 5.3652], [5.3652, 3.5768, 5.3652], [5.3652, 5.3652, 3.5768], [3.5768, 3.5768, 7.1536], [3.5768, 5.3652, 8.942], [5.3652, 3.5768, 8.942], [5.3652, 5.3652, 7.1536], [3.5768, 7.1536, 0.0], [3.5768, 8.942, 1.7884], [5.3652, 7.1536, 1.7884], [5.3652, 8.942, 0.0], [3.5768, 7.1536, 3.5768], [3.5768, 8.942, 5.3652], [5.3652, 7.1536, 5.3652], [5.3652, 8.942, 3.5768], [3.5768, 7.1536, 7.1536], [3.5768, 8.942, 8.942], [5.3652, 7.1536, 8.942], [5.3652, 8.942, 7.1536], [7.1536, 0.0, 0.0], [7.1536, 1.7884, 1.7884], [8.942, 0.0, 1.7884], [8.942, 1.7884, 0.0], [7.1536, 0.0, 3.5768], [7.1536, 1.7884, 5.3652], [8.942, 0.0, 5.3652], [8.942, 1.7884, 3.5768], [7.1536, 0.0, 7.1536], [7.1536, 1.7884, 8.942], [8.942, 0.0, 8.942], [8.942, 1.7884, 7.1536], [7.1536, 3.5768, 0.0], [7.1536, 5.3652, 1.7884], [8.942, 3.5768, 1.7884], [8.942, 5.3652, 0.0], [7.1536, 3.5768, 3.5768], [7.1536, 5.3652, 5.3652], [8.942, 3.5768, 5.3652], [8.942, 5.3652, 3.5768], [7.1536, 3.5768, 7.1536], [7.1536, 5.3652, 8.942], [8.942, 3.5768, 8.942], [8.942, 5.3652, 7.1536], [7.1536, 7.1536, 0.0], [7.1536, 8.942, 1.7884], [8.942, 7.1536, 1.7884], [8.942, 8.942, 0.0], [7.1536, 7.1536, 3.5768], [7.1536, 8.942, 5.3652], [8.942, 7.1536, 5.3652], [8.942, 8.942, 3.5768], [7.1536, 7.1536, 7.1536], [7.1536, 8.942, 8.942], [8.942, 7.1536, 8.942], [8.942, 8.942, 7.1536]]}, "relaxed_by_dft_angstrom": {"symbols": ["Cu", "Cu", "Cu", "Cu", "Cu", "Cu", "Cu", "Cu", "Cu", "Cu", "Cu", "Cu", "Cu", "Cu", "Cu", "Cu", "Cu", "Cu", "Cu", "Cu", "Cu", "Cu", "Cu", "Cu", "Cu", "Cu", "Cu", "Cu", "Cu", "Cu", "Cu", "Cu", "Cu", "Cu", "Cu", "Cu", "Cu", "Cu", "Cu", "Cu", "Cu", "Cu", "Cu", "Cu", "Cu", "Cu", "Cu", "Cu", "Cu", "Cu", "Cu", "Cu", "Cu", "Cu", "Cu", "Cu", "Cu", "Cu", "Cu", "Cu", "Cu", "Cu", "Cu", "Cu", "Cu", "Cu", "Cu", "Cu", "Cu", "Cu", "Cu", "Cu", "Cu", "Cu", "Cu", "Cu", "Cu", "Cu", "Cu", "Cu", "Cu", "Cu", "Cu", "Cu", "Cu", "Cu", "Cu", "Cu", "Cu", "Cu", "Cu", "Cu", "Cu", "Cu", "Cu", "Cu", "Cu", "Cu", "Cu", "Cu", "Cu", "Cu", "Cu", "Cu", "Cu", "Cu", "Cu", "Cu"], "cell": [[10.7304, 0.0, 0.0], [0.0, 10.7304, 0.0], [0.0, 0.0, 10.7304]], "positions": [[-0.0, -0.0, -0.0], [-0.0, 1.7884, 1.7884], [1.7884, -0.0, 1.7884], [1.7884, 1.7884, -0.0], [-0.0, -0.0, 3.5768], [-0.0, 1.7884, 5.3652], [1.7884, -0.0, 5.3652], [1.7884, 1.7884, 3.5768], [-0.0, -0.0, 7.1536], [-0.0, 1.7884, 8.942], [1.7884, -0.0, 8.942], [1.7884, 1.7884, 7.1536], [-0.0, 3.5768, -0.0], [-0.0, 5.3652, 1.7884], [1.7884, 3.5768, 1.7884], [1.7884, 5.3652, -0.0], [-0.0, 3.5768, 3.5768], [-0.0, 5.3652, 5.3652], [1.7884, 3.5768, 5.3652], [1.7884, 5.3652, 3.5768], [-0.0, 3.5768, 7.1536], [-0.0, 5.3652, 8.942], [1.7884, 3.5768, 8.942], [1.7884, 5.3652, 7.1536], [-0.0, 7.1536, -0.0], [-0.0, 8.942, 1.7884], [1.7884, 7.1536, 1.7884], [1.7884, 8.942, -0.0], [-0.0, 7.1536, 3.5768], [-0.0, 8.942, 5.3652], [1.7884, 7.1536, 5.3652], [1.7884, 8.942, 3.5768], [-0.0, 7.1536, 7.1536], [-0.0, 8.942, 8.942], [1.7884, 7.1536, 8.942], [1.7884, 8.942, 7.1536], [3.5768, -0.0, -0.0], [3.5768, 1.7884, 1.7884], [5.3652, -0.0, 1.7884], [5.3652, 1.7884, -0.0], [3.5768, -0.0, 3.5768], [3.5768, 1.7884, 5.3652], [5.3652, -0.0, 5.3652], [5.3652, 1.7884, 3.5768], [3.5768, -0.0, 7.1536], [3.5768, 1.7884, 8.942], [5.3652, -0.0, 8.942], [5.3652, 1.7884, 7.1536], [3.5768, 3.5768, -0.0], [3.5768, 5.3652, 1.7884], [5.3652, 3.5768, 1.7884], [5.3652, 5.3652, -0.0], [3.5768, 3.5768, 3.5768], [3.5768, 5.3652, 5.3652], [5.3652, 3.5768, 5.3652], [5.3652, 5.3652, 3.5768], [3.5768, 3.5768, 7.1536], [3.5768, 5.3652, 8.942], [5.3652, 3.5768, 8.942], [5.3652, 5.3652, 7.1536], [3.5768, 7.1536, -0.0], [3.5768, 8.942, 1.7884], [5.3652, 7.1536, 1.7884], [5.3652, 8.942, -0.0], [3.5768, 7.1536, 3.5768], [3.5768, 8.942, 5.3652], [5.3652, 7.1536, 5.3652], [5.3652, 8.942, 3.5768], [3.5768, 7.1536, 7.1536], [3.5768, 8.942, 8.942], [5.3652, 7.1536, 8.942], [5.3652, 8.942, 7.1536], [7.1536, -0.0, -0.0], [7.1536, 1.7884, 1.7884], [8.942, -0.0, 1.7884], [8.942, 1.7884, -0.0], [7.1536, -0.0, 3.5768], [7.1536, 1.7884, 5.3652], [8.942, -0.0, 5.3652], [8.942, 1.7884, 3.5768], [7.1536, -0.0, 7.1536], [7.1536, 1.7884, 8.942], [8.942, -0.0, 8.942], [8.942, 1.7884, 7.1536], [7.1536, 3.5768, -0.0], [7.1536, 5.3652, 1.7884], [8.942, 3.5768, 1.7884], [8.942, 5.3652, -0.0], [7.1536, 3.5768, 3.5768], [7.1536, 5.3652, 5.3652], [8.942, 3.5768, 5.3652], [8.942, 5.3652, 3.5768], [7.1536, 3.5768, 7.1536], [7.1536, 5.3652, 8.942], [8.942, 3.5768, 8.942], [8.942, 5.3652, 7.1536], [7.1536, 7.1536, -0.0], [7.1536, 8.942, 1.7884], [8.942, 7.1536, 1.7884], [8.942, 8.942, -0.0], [7.1536, 7.1536, 3.5768], [7.1536, 8.942, 5.3652], [8.942, 7.1536, 5.3652], [8.942, 8.942, 3.5768], [7.1536, 7.1536, 7.1536], [7.1536, 8.942, 8.942], [8.942, 7.1536, 8.942], [8.942, 8.942, 7.1536]]}}, {"cell": "grain with one Mn", "site": "in place of one Cu, 12 neighbours at 2.56 Å and the next at 3.57, +3.9 µB", "energy_from_the_grain_eV": 0.0, "dft_version": "0.2.0", "k_mesh": [6, 6, 6], "energy_eV": -713446.083587104, "stress_GPa": [[-0.4832, 0.0, -0.0], [0.0, -0.4832, -0.0], [-0.0, -0.0, -0.4832]], "total_site_moment_bohr_magnetons": 4.2, "start_made_by": "relaxation in the learned potential PET-OMat", "start_angstrom": {"symbols": ["Mn", "Cu", "Cu", "Cu", "Cu", "Cu", "Cu", "Cu", "Cu", "Cu", "Cu", "Cu", "Cu", "Cu", "Cu", "Cu", "Cu", "Cu", "Cu", "Cu", "Cu", "Cu", "Cu", "Cu", "Cu", "Cu", "Cu", "Cu", "Cu", "Cu", "Cu", "Cu", "Cu", "Cu", "Cu", "Cu", "Cu", "Cu", "Cu", "Cu", "Cu", "Cu", "Cu", "Cu", "Cu", "Cu", "Cu", "Cu", "Cu", "Cu", "Cu", "Cu", "Cu", "Cu", "Cu", "Cu", "Cu", "Cu", "Cu", "Cu", "Cu", "Cu", "Cu", "Cu", "Cu", "Cu", "Cu", "Cu", "Cu", "Cu", "Cu", "Cu", "Cu", "Cu", "Cu", "Cu", "Cu", "Cu", "Cu", "Cu", "Cu", "Cu", "Cu", "Cu", "Cu", "Cu", "Cu", "Cu", "Cu", "Cu", "Cu", "Cu", "Cu", "Cu", "Cu", "Cu", "Cu", "Cu", "Cu", "Cu", "Cu", "Cu", "Cu", "Cu", "Cu", "Cu", "Cu", "Cu"], "cell": [[10.7304, 0.0, 0.0], [0.0, 10.7304, 0.0], [0.0, 0.0, 10.7304]], "positions": [[0.001142, 0.002503, 0.005775], [0.001142, 1.802209, 1.805481], [1.800847, 0.002503, 1.805481], [1.800847, 1.802209, 0.005775], [0.001142, 0.002503, 3.580368], [0.001142, 1.790568, 5.370975], [1.789206, 0.002503, 5.370975], [1.791915, 1.793276, 3.585966], [0.001142, 0.002503, 7.161582], [0.001142, 1.802209, 8.936469], [1.800847, 0.002503, 8.936469], [1.791915, 1.793276, 7.155984], [0.001142, 3.577096, 0.005775], [0.001142, 5.367703, 1.79384], [1.791915, 3.582694, 1.796548], [1.789206, 5.367703, 0.005775], [0.001142, 3.585089, 3.588361], [0.001142, 5.367703, 5.370975], [1.79067, 3.580389, 5.370975], [1.79067, 5.367703, 3.583661], [0.001142, 3.585089, 7.153589], [0.001142, 5.367703, 8.948111], [1.791915, 3.582694, 8.945402], [1.79067, 5.367703, 7.15829], [0.001142, 7.15831, 0.005775], [0.001142, 8.933197, 1.805481], [1.791915, 7.152712, 1.796548], [1.800847, 8.933197, 0.005775], [0.001142, 7.150317, 3.588361], [0.001142, 8.944839, 5.370975], [1.79067, 7.155018, 5.370975], [1.791915, 8.94213, 3.585966], [0.001142, 7.150317, 7.153589], [0.001142, 8.933197, 8.936469], [1.791915, 7.152712, 8.945402], [1.791915, 8.94213, 7.155984], [3.575735, 0.002503, 0.005775], [3.581333, 1.793276, 1.796548], [5.366342, 0.002503, 1.79384], [5.366342, 1.790568, 0.005775], [3.583727, 0.002503, 3.588361], [3.579027, 1.792032, 5.370975], [5.366342, 0.002503, 5.370975], [5.366342, 1.792032, 3.583661], [3.583727, 0.002503, 7.153589], [3.581333, 1.793276, 8.945402], [5.366342, 0.002503, 8.948111], [5.366342, 1.792032, 7.15829], [3.583727, 3.585089, 0.005775], [3.579027, 5.367703, 1.795304], [5.366342, 3.580389, 1.795304], [5.366342, 5.367703, 0.005775], [3.579199, 3.58056, 3.583832], [3.578828, 5.367703, 5.370975], [5.366342, 3.58019, 5.370975], [5.366342, 5.367703, 3.583462], [3.579199, 3.58056, 7.158118], [3.579027, 5.367703, 8.946646], [5.366342, 3.580389, 8.946646], [5.366342, 5.367703, 7.158488], [3.583727, 7.150317, 0.005775], [3.581333, 8.94213, 1.796548], [5.366342, 7.155018, 1.795304], [5.366342, 8.944839, 0.005775], [3.579199, 7.154846, 3.583832], [3.579027, 8.943374, 5.370975], [5.366342, 7.155216, 5.370975], [5.366342, 8.943374, 3.583661], [3.579199, 7.154846, 7.158118], [3.581333, 8.94213, 8.945402], [5.366342, 7.155018, 8.946646], [5.366342, 8.943374, 7.15829], [7.156948, 0.002503, 0.005775], [7.15135, 1.793276, 1.796548], [8.931836, 0.002503, 1.805481], [8.931836, 1.802209, 0.005775], [7.148956, 0.002503, 3.588361], [7.153656, 1.792032, 5.370975], [8.943477, 0.002503, 5.370975], [8.940768, 1.793276, 3.585966], [7.148956, 0.002503, 7.153589], [7.15135, 1.793276, 8.945402], [8.931836, 0.002503, 8.936469], [8.940768, 1.793276, 7.155984], [7.148956, 3.585089, 0.005775], [7.153656, 5.367703, 1.795304], [8.940768, 3.582694, 1.796548], [8.943477, 5.367703, 0.005775], [7.153484, 3.58056, 3.583832], [7.153855, 5.367703, 5.370975], [8.942013, 3.580389, 5.370975], [8.942013, 5.367703, 3.583661], [7.153484, 3.58056, 7.158118], [7.153656, 5.367703, 8.946646], [8.940768, 3.582694, 8.945402], [8.942013, 5.367703, 7.15829], [7.148956, 7.150317, 0.005775], [7.15135, 8.94213, 1.796548], [8.940768, 7.152712, 1.796548], [8.931836, 8.933197, 0.005775], [7.153484, 7.154846, 3.583832], [7.153656, 8.943374, 5.370975], [8.942013, 7.155018, 5.370975], [8.940768, 8.94213, 3.585966], [7.153484, 7.154846, 7.158118], [7.15135, 8.94213, 8.945402], [8.940768, 7.152712, 8.945402], [8.940768, 8.94213, 7.155984]]}, "relaxed_by_dft_angstrom": {"symbols": ["Mn", "Cu", "Cu", "Cu", "Cu", "Cu", "Cu", "Cu", "Cu", "Cu", "Cu", "Cu", "Cu", "Cu", "Cu", "Cu", "Cu", "Cu", "Cu", "Cu", "Cu", "Cu", "Cu", "Cu", "Cu", "Cu", "Cu", "Cu", "Cu", "Cu", "Cu", "Cu", "Cu", "Cu", "Cu", "Cu", "Cu", "Cu", "Cu", "Cu", "Cu", "Cu", "Cu", "Cu", "Cu", "Cu", "Cu", "Cu", "Cu", "Cu", "Cu", "Cu", "Cu", "Cu", "Cu", "Cu", "Cu", "Cu", "Cu", "Cu", "Cu", "Cu", "Cu", "Cu", "Cu", "Cu", "Cu", "Cu", "Cu", "Cu", "Cu", "Cu", "Cu", "Cu", "Cu", "Cu", "Cu", "Cu", "Cu", "Cu", "Cu", "Cu", "Cu", "Cu", "Cu", "Cu", "Cu", "Cu", "Cu", "Cu", "Cu", "Cu", "Cu", "Cu", "Cu", "Cu", "Cu", "Cu", "Cu", "Cu", "Cu", "Cu", "Cu", "Cu", "Cu", "Cu", "Cu", "Cu"], "cell": [[10.7304, 0.0, 0.0], [0.0, 10.7304, 0.0], [0.0, 0.0, 10.7304]], "positions": [[0.001142, 0.002503, 0.005775], [0.001142, 1.813199, 1.816471], [1.811837, 0.002503, 1.816471], [1.811837, 1.813199, 0.005775], [0.001142, 0.002503, 3.579382], [0.001142, 1.790455, 5.370975], [1.789093, 0.002503, 5.370975], [1.793968, 1.79533, 3.588854], [0.001142, 0.002503, 7.162568], [0.001142, 1.813199, 8.925479], [1.811837, 0.002503, 8.925479], [1.793968, 1.79533, 7.153096], [0.001142, 3.57611, 0.005775], [0.001142, 5.367703, 1.793727], [1.793968, 3.585582, 1.798602], [1.789093, 5.367703, 0.005775], [0.001142, 3.588484, 3.591756], [0.001142, 5.367703, 5.370975], [1.791838, 3.581643, 5.370975], [1.791838, 5.367703, 3.584915], [0.001142, 3.588484, 7.150194], [0.001142, 5.367703, 8.948223], [1.793968, 3.585582, 8.943348], [1.791838, 5.367703, 7.157035], [0.001142, 7.159296, 0.005775], [0.001142, 8.922207, 1.816471], [1.793968, 7.149824, 1.798602], [1.811837, 8.922207, 0.005775], [0.001142, 7.146922, 3.591756], [0.001142, 8.944951, 5.370975], [1.791838, 7.153763, 5.370975], [1.793968, 8.940076, 3.588854], [0.001142, 7.146922, 7.150194], [0.001142, 8.922207, 8.925479], [1.793968, 7.149824, 8.943348], [1.793968, 8.940076, 7.153096], [3.574749, 0.002503, 0.005775], [3.584221, 1.79533, 1.798602], [5.366342, 0.002503, 1.793727], [5.366342, 1.790455, 0.005775], [3.587123, 0.002503, 3.591756], [3.580282, 1.7932, 5.370975], [5.366342, 0.002503, 5.370975], [5.366342, 1.7932, 3.584915], [3.587123, 0.002503, 7.150194], [3.584221, 1.79533, 8.943348], [5.366342, 0.002503, 8.948223], [5.366342, 1.7932, 7.157035], [3.587123, 3.588484, 0.005775], [3.580282, 5.367703, 1.796472], [5.366342, 3.581643, 1.796472], [5.366342, 5.367703, 0.005775], [3.580263, 3.581624, 3.584896], [3.579705, 5.367703, 5.370975], [5.366342, 3.581066, 5.370975], [5.366342, 5.367703, 3.584338], [3.580263, 3.581624, 7.157054], [3.580282, 5.367703, 8.945478], [5.366342, 3.581643, 8.945478], [5.366342, 5.367703, 7.157612], [3.587123, 7.146922, 0.005775], [3.584221, 8.940076, 1.798602], [5.366342, 7.153763, 1.796472], [5.366342, 8.944951, 0.005775], [3.580263, 7.153782, 3.584896], [3.580282, 8.942206, 5.370975], [5.366342, 7.15434, 5.370975], [5.366342, 8.942206, 3.584915], [3.580263, 7.153782, 7.157054], [3.584221, 8.940076, 8.943348], [5.366342, 7.153763, 8.945478], [5.366342, 8.942206, 7.157035], [7.157935, 0.002503, 0.005775], [7.148462, 1.79533, 1.798602], [8.920846, 0.002503, 1.816471], [8.920846, 1.813199, 0.005775], [7.145561, 0.002503, 3.591756], [7.152401, 1.7932, 5.370975], [8.94359, 0.002503, 5.370975], [8.938715, 1.79533, 3.588854], [7.145561, 0.002503, 7.150194], [7.148462, 1.79533, 8.943348], [8.920846, 0.002503, 8.925479], [8.938715, 1.79533, 7.153096], [7.145561, 3.588484, 0.005775], [7.152401, 5.367703, 1.796472], [8.938715, 3.585582, 1.798602], [8.94359, 5.367703, 0.005775], [7.15242, 3.581624, 3.584896], [7.152978, 5.367703, 5.370975], [8.940845, 3.581643, 5.370975], [8.940845, 5.367703, 3.584915], [7.15242, 3.581624, 7.157054], [7.152401, 5.367703, 8.945478], [8.938715, 3.585582, 8.943348], [8.940845, 5.367703, 7.157035], [7.145561, 7.146922, 0.005775], [7.148462, 8.940076, 1.798602], [8.938715, 7.149824, 1.798602], [8.920846, 8.922207, 0.005775], [7.15242, 7.153782, 3.584896], [7.152401, 8.942206, 5.370975], [8.940845, 7.153763, 5.370975], [8.938715, 8.940076, 3.588854], [7.15242, 7.153782, 7.157054], [7.148462, 8.940076, 8.943348], [8.938715, 7.149824, 8.943348], [8.938715, 8.940076, 7.153096]]}}, {"cell": "close-packed stack, pure, with no fault", "dft_version": "0.2.0", "k_mesh": [17, 17, 6], "energy_eV": -159149.63501118048, "stress_GPa": [[0.0188, -0.0, 0.0], [-0.0, 0.0188, -0.0], [0.0, -0.0, -0.026]], "total_site_moment_bohr_magnetons": 0.0, "start_made_by": "the ideal lattice", "start_angstrom": {"symbols": ["Cu", "Cu", "Cu", "Cu", "Cu", "Cu", "Cu", "Cu", "Cu", "Cu", "Cu", "Cu", "Cu", "Cu", "Cu", "Cu", "Cu", "Cu", "Cu", "Cu", "Cu", "Cu", "Cu", "Cu"], "cell": [[5.058642, -0.0, 0.0], [2.529321, 4.380912, 0.0], [0.0, -0.0, 12.391091]], "positions": [[0.0, 0.0, 0.0], [1.26466, 2.190456, 0.0], [2.529321, -0.0, 0.0], [3.793981, 2.190456, 0.0], [1.26466, 0.730152, 2.065182], [2.529321, 2.920608, 2.065182], [3.793981, 0.730152, 2.065182], [5.058642, 2.920608, 2.065182], [2.529321, 1.460304, 4.130364], [3.793981, 3.65076, 4.130364], [5.058642, 1.460304, 4.130364], [6.323302, 3.65076, 4.130364], [3.793981, 2.190456, 6.195546], [2.529321, -0.0, 6.195546], [1.26466, 2.190456, 6.195546], [0.0, -0.0, 6.195546], [5.058642, 2.920608, 8.260728], [3.793981, 0.730152, 8.260728], [2.529321, 2.920608, 8.260728], [1.26466, 0.730152, 8.260728], [6.323302, 3.65076, 10.32591], [5.058642, 1.460304, 10.32591], [3.793981, 3.65076, 10.32591], [2.529321, 1.460304, 10.32591]]}, "relaxed_by_dft_angstrom": {"symbols": ["Cu", "Cu", "Cu", "Cu", "Cu", "Cu", "Cu", "Cu", "Cu", "Cu", "Cu", "Cu", "Cu", "Cu", "Cu", "Cu", "Cu", "Cu", "Cu", "Cu", "Cu", "Cu", "Cu", "Cu"], "cell": [[5.058642, 0.0, 0.0], [2.529321, 4.380912, 0.0], [0.0, 0.0, 12.391091]], "positions": [[-0.0, -0.0, 0.0], [1.26466, 2.190456, 0.0], [2.529321, -0.0, 0.0], [3.793981, 2.190456, 0.0], [1.26466, 0.730152, 2.065182], [2.529321, 2.920608, 2.065182], [3.793981, 0.730152, 2.065182], [5.058642, 2.920608, 2.065182], [2.529321, 1.460304, 4.130364], [3.793981, 3.65076, 4.130364], [5.058642, 1.460304, 4.130364], [6.323302, 3.65076, 4.130364], [3.793981, 2.190456, 6.195546], [2.529321, -0.0, 6.195546], [1.26466, 2.190456, 6.195546], [-0.0, -0.0, 6.195546], [5.058642, 2.920608, 8.260728], [3.793981, 0.730152, 8.260728], [2.529321, 2.920608, 8.260728], [1.26466, 0.730152, 8.260728], [6.323302, 3.65076, 10.32591], [5.058642, 1.460304, 10.32591], [3.793981, 3.65076, 10.32591], [2.529321, 1.460304, 10.32591]]}}, {"cell": "close-packed stack, pure, with a fault", "dft_version": "0.2.0", "k_mesh": [17, 17, 6], "energy_eV": -159149.56436518327, "stress_GPa": [[0.0863, -0.001, 0.0045], [-0.001, 0.0851, -0.0026], [0.0045, -0.0026, -0.3107]], "total_site_moment_bohr_magnetons": 0.0, "start_made_by": "the ideal lattice", "start_angstrom": {"symbols": ["Cu", "Cu", "Cu", "Cu", "Cu", "Cu", "Cu", "Cu", "Cu", "Cu", "Cu", "Cu", "Cu", "Cu", "Cu", "Cu", "Cu", "Cu", "Cu", "Cu", "Cu", "Cu", "Cu", "Cu"], "cell": [[5.058642, -0.0, 0.0], [2.529321, 4.380912, 0.0], [-1.26466, 0.730152, 12.391091]], "positions": [[0.0, 0.0, 0.0], [1.26466, 2.190456, 0.0], [2.529321, -0.0, 0.0], [3.793981, 2.190456, 0.0], [1.26466, 0.730152, 2.065182], [2.529321, 2.920608, 2.065182], [3.793981, 0.730152, 2.065182], [5.058642, 2.920608, 2.065182], [2.529321, 1.460304, 4.130364], [3.793981, 3.65076, 4.130364], [5.058642, 1.460304, 4.130364], [6.323302, 3.65076, 4.130364], [3.793981, 2.190456, 6.195546], [5.058642, 4.380912, 6.195546], [1.26466, 2.190456, 6.195546], [2.529321, 4.380912, 6.195546], [5.058642, 2.920608, 8.260728], [3.793981, 0.730152, 8.260728], [2.529321, 2.920608, 8.260728], [1.26466, 0.730152, 8.260728], [1.26466, 3.65076, 10.32591], [0.0, 1.460304, 10.32591], [3.793981, 3.65076, 10.32591], [2.529321, 1.460304, 10.32591]]}, "relaxed_by_dft_angstrom": {"symbols": ["Cu", "Cu", "Cu", "Cu", "Cu", "Cu", "Cu", "Cu", "Cu", "Cu", "Cu", "Cu", "Cu", "Cu", "Cu", "Cu", "Cu", "Cu", "Cu", "Cu", "Cu", "Cu", "Cu", "Cu"], "cell": [[5.058642, 0.0, 0.0], [2.529321, 4.380912, 0.0], [-1.26466, 0.730152, 12.391091]], "positions": [[2.9e-05, -1.7e-05, 0.003569], [1.264689, 2.190439, 0.003569], [2.52935, -1.7e-05, 0.003569], [3.79401, 2.190439, 0.003569], [1.264682, 0.730139, 2.069665], [2.529342, 2.920595, 2.069665], [3.794003, 0.730139, 2.069665], [5.058663, 2.920595, 2.069665], [2.52933, 1.460299, 4.131481], [3.793991, 3.650755, 4.131481], [5.058651, 1.460299, 4.131481], [6.323312, 3.650755, 4.131481], [3.793972, 2.190461, 6.194429], [5.058632, 4.380917, 6.194429], [1.264651, 2.190461, 6.194429], [2.529311, 4.380917, 6.194429], [5.05862, 2.920621, 8.256245], [3.79396, 0.730165, 8.256245], [2.529299, 2.920621, 8.256245], [1.264639, 0.730165, 8.256245], [1.264631, 3.650777, 10.322341], [-2.9e-05, 1.460321, 10.322341], [3.793952, 3.650777, 10.322341], [2.529292, 1.460321, 10.322341]]}}, {"cell": "close-packed stack, one Mn, with no fault", "dft_version": "0.2.0", "k_mesh": [17, 17, 6], "energy_eV": -156422.264248819, "stress_GPa": [[-0.0987, 0.0, -0.0], [0.0, -0.0987, -0.0], [-0.0, -0.0, -0.0344]], "total_site_moment_bohr_magnetons": 4.21, "start_made_by": "the ideal lattice", "start_angstrom": {"symbols": ["Mn", "Cu", "Cu", "Cu", "Cu", "Cu", "Cu", "Cu", "Cu", "Cu", "Cu", "Cu", "Cu", "Cu", "Cu", "Cu", "Cu", "Cu", "Cu", "Cu", "Cu", "Cu", "Cu", "Cu"], "cell": [[5.079855, 0.0, 0.0], [2.539928, 4.399284, 0.0], [0.0, 0.0, 12.443053]], "positions": [[0.0, 0.0, 0.0], [1.269964, 2.199642, 0.0], [2.539928, 0.0, 0.0], [3.809891, 2.199642, 0.0], [1.269964, 0.733214, 2.073842], [2.539928, 2.932856, 2.073842], [3.809891, 0.733214, 2.073842], [5.079855, 2.932856, 2.073842], [2.539928, 1.466428, 4.147684], [3.809891, 3.66607, 4.147684], [5.079855, 1.466428, 4.147684], [6.349819, 3.66607, 4.147684], [3.809891, 2.199642, 6.221527], [2.539928, 0.0, 6.221527], [1.269964, 2.199642, 6.221527], [-0.0, 0.0, 6.221527], [5.079855, 2.932856, 8.295369], [3.809891, 0.733214, 8.295369], [2.539928, 2.932856, 8.295369], [1.269964, 0.733214, 8.295369], [6.349819, 3.66607, 10.369211], [5.079855, 1.466428, 10.369211], [3.809891, 3.66607, 10.369211], [2.539928, 1.466428, 10.369211]]}, "relaxed_by_dft_angstrom": {"symbols": ["Mn", "Cu", "Cu", "Cu", "Cu", "Cu", "Cu", "Cu", "Cu", "Cu", "Cu", "Cu", "Cu", "Cu", "Cu", "Cu", "Cu", "Cu", "Cu", "Cu", "Cu", "Cu", "Cu", "Cu"], "cell": [[5.079855, 0.0, 0.0], [2.539928, 4.399284, 0.0], [0.0, 0.0, 12.443053]], "positions": [[-0.0, 0.0, 0.0], [1.269964, 2.199642, 0.0], [2.539927, 0.0, 0.0], [3.809891, 2.199642, 0.0], [1.279295, 0.738602, 2.110122], [2.539928, 2.922081, 2.110122], [3.80056, 0.738602, 2.110122], [5.079855, 2.932856, 2.072749], [2.539928, 1.466428, 4.179016], [3.812418, 3.664611, 4.158439], [5.079855, 1.469345, 4.158439], [6.347293, 3.664611, 4.158439], [3.809891, 2.199642, 6.221527], [2.539927, 0.0, 6.221527], [1.269964, 2.199642, 6.221527], [-0.0, 0.0, 6.221527], [5.079855, 2.932856, 8.264037], [3.807365, 0.734673, 8.284615], [2.539928, 2.929939, 8.284615], [1.27249, 0.734673, 8.284615], [6.340488, 3.660682, 10.332931], [5.079855, 1.477203, 10.332931], [3.819223, 3.660682, 10.332931], [2.539928, 1.466428, 10.370304]]}}, {"cell": "close-packed stack, one Mn in layer 1 from a fault", "dft_version": "0.2.0", "k_mesh": [17, 17, 6], "energy_eV": -156422.20341934785, "stress_GPa": [[-0.0572, 0.0053, 0.0503], [0.0053, -0.051, -0.0291], [0.0503, -0.0291, -0.3263]], "total_site_moment_bohr_magnetons": 4.23, "start_made_by": "the ideal lattice", "start_angstrom": {"symbols": ["Mn", "Cu", "Cu", "Cu", "Cu", "Cu", "Cu", "Cu", "Cu", "Cu", "Cu", "Cu", "Cu", "Cu", "Cu", "Cu", "Cu", "Cu", "Cu", "Cu", "Cu", "Cu", "Cu", "Cu"], "cell": [[5.079855, 0.0, 0.0], [2.539928, 4.399284, 0.0], [-1.269964, 0.733214, 12.443053]], "positions": [[0.0, 0.0, 0.0], [1.269964, 2.199642, 0.0], [2.539928, 0.0, 0.0], [3.809891, 2.199642, 0.0], [1.269964, 0.733214, 2.073842], [2.539928, 2.932856, 2.073842], [3.809891, 0.733214, 2.073842], [5.079855, 2.932856, 2.073842], [2.539928, 1.466428, 4.147684], [3.809891, 3.66607, 4.147684], [5.079855, 1.466428, 4.147684], [6.349819, 3.66607, 4.147684], [3.809891, 2.199642, 6.221527], [5.079855, 4.399284, 6.221527], [1.269964, 2.199642, 6.221527], [2.539928, 4.399284, 6.221527], [5.079855, 2.932856, 8.295369], [3.809891, 0.733214, 8.295369], [2.539928, 2.932856, 8.295369], [1.269964, 0.733214, 8.295369], [1.269964, 3.66607, 10.369211], [0.0, 1.466428, 10.369211], [3.809891, 3.66607, 10.369211], [2.539928, 1.466428, 10.369211]]}, "relaxed_by_dft_angstrom": {"symbols": ["Mn", "Cu", "Cu", "Cu", "Cu", "Cu", "Cu", "Cu", "Cu", "Cu", "Cu", "Cu", "Cu", "Cu", "Cu", "Cu", "Cu", "Cu", "Cu", "Cu", "Cu", "Cu", "Cu", "Cu"], "cell": [[5.079855, 0.0, 0.0], [2.539928, 4.399284, 0.0], [-1.269964, 0.733214, 12.443053]], "positions": [[-0.000737, 0.000425, -0.001115], [1.275757, 2.196297, 0.002921], [2.53961, 0.0067, 0.004602], [3.80393, 2.196567, 0.004602], [1.27964, 0.737587, 2.113117], [2.540979, 2.92229, 2.113117], [3.802682, 0.737376, 2.115444], [5.080627, 2.93241, 2.070432], [2.539714, 1.466551, 4.180513], [3.813434, 3.664025, 4.158334], [5.081235, 1.470196, 4.157658], [6.347245, 3.662991, 4.157658], [3.812165, 2.200251, 6.221191], [5.080465, 4.397011, 6.221191], [1.267947, 2.200806, 6.224673], [2.5392, 4.399704, 6.216421], [5.076048, 2.935054, 8.278413], [3.809038, 0.733706, 8.278935], [2.542988, 2.934915, 8.275288], [1.26971, 0.729534, 8.275288], [1.269586, 3.65615, 10.330343], [0.008402, 1.471715, 10.330343], [3.809191, 3.666474, 10.369531], [2.529115, 1.47267, 10.33163]]}}, {"cell": "close-packed stack, one Mn in layer 2 from a fault", "dft_version": "0.2.0", "k_mesh": [17, 17, 6], "energy_eV": -156422.2075751741, "stress_GPa": [[-0.0454, 0.0161, 0.0518], [0.0161, -0.0268, -0.0299], [0.0518, -0.0299, -0.2364]], "total_site_moment_bohr_magnetons": 4.21, "start_made_by": "the ideal lattice", "start_angstrom": {"symbols": ["Cu", "Cu", "Cu", "Cu", "Mn", "Cu", "Cu", "Cu", "Cu", "Cu", "Cu", "Cu", "Cu", "Cu", "Cu", "Cu", "Cu", "Cu", "Cu", "Cu", "Cu", "Cu", "Cu", "Cu"], "cell": [[5.079855, 0.0, 0.0], [2.539928, 4.399284, 0.0], [-1.269964, 0.733214, 12.443053]], "positions": [[0.0, 0.0, 0.0], [1.269964, 2.199642, 0.0], [2.539928, 0.0, 0.0], [3.809891, 2.199642, 0.0], [1.269964, 0.733214, 2.073842], [2.539928, 2.932856, 2.073842], [3.809891, 0.733214, 2.073842], [5.079855, 2.932856, 2.073842], [2.539928, 1.466428, 4.147684], [3.809891, 3.66607, 4.147684], [5.079855, 1.466428, 4.147684], [6.349819, 3.66607, 4.147684], [3.809891, 2.199642, 6.221527], [5.079855, 4.399284, 6.221527], [1.269964, 2.199642, 6.221527], [2.539928, 4.399284, 6.221527], [5.079855, 2.932856, 8.295369], [3.809891, 0.733214, 8.295369], [2.539928, 2.932856, 8.295369], [1.269964, 0.733214, 8.295369], [1.269964, 3.66607, 10.369211], [0.0, 1.466428, 10.369211], [3.809891, 3.66607, 10.369211], [2.539928, 1.466428, 10.369211]]}, "relaxed_by_dft_angstrom": {"symbols": ["Cu", "Cu", "Cu", "Cu", "Mn", "Cu", "Cu", "Cu", "Cu", "Cu", "Cu", "Cu", "Cu", "Cu", "Cu", "Cu", "Cu", "Cu", "Cu", "Cu", "Cu", "Cu", "Cu", "Cu"], "cell": [[5.079855, 0.0, 0.0], [2.539928, 4.399284, 0.0], [-1.269964, 0.733214, 12.443053]], "positions": [[-0.010089, -0.005314, -0.028399], [1.269522, 2.211036, -0.028399], [2.549272, -0.005395, -0.030221], [3.810452, 2.199318, 0.000361], [1.270171, 0.733095, 2.073562], [2.54049, 2.932532, 2.078435], [3.809984, 0.733591, 2.078178], [5.079575, 2.932587, 2.078178], [2.549118, 1.470838, 4.181803], [3.810668, 3.655906, 4.181803], [5.071614, 1.471186, 4.182417], [6.349489, 3.66626, 4.148137], [3.809748, 2.199724, 6.250186], [5.08182, 4.39815, 6.232572], [1.270289, 2.202326, 6.228565], [2.537766, 4.39766, 6.228565], [5.081947, 2.932682, 8.292729], [3.811088, 0.73149, 8.292729], [2.537589, 2.934206, 8.291356], [1.268486, 0.734067, 8.289319], [1.272356, 3.664689, 10.353359], [-0.000688, 1.466825, 10.356031], [3.807229, 3.664364, 10.349632], [2.540074, 1.469587, 10.349632]]}}, {"cell": "close-packed stack, one Mn in layer 3 from a fault", "dft_version": "0.2.0", "k_mesh": [17, 17, 6], "energy_eV": -156422.20189744473, "stress_GPa": [[-0.0276, 0.0156, 0.0513], [0.0156, -0.0095, -0.0296], [0.0513, -0.0296, -0.2737]], "total_site_moment_bohr_magnetons": 4.19, "start_made_by": "the ideal lattice", "start_angstrom": {"symbols": ["Cu", "Cu", "Cu", "Cu", "Cu", "Cu", "Cu", "Cu", "Mn", "Cu", "Cu", "Cu", "Cu", "Cu", "Cu", "Cu", "Cu", "Cu", "Cu", "Cu", "Cu", "Cu", "Cu", "Cu"], "cell": [[5.079855, 0.0, 0.0], [2.539928, 4.399284, 0.0], [-1.269964, 0.733214, 12.443053]], "positions": [[0.0, 0.0, 0.0], [1.269964, 2.199642, 0.0], [2.539928, 0.0, 0.0], [3.809891, 2.199642, 0.0], [1.269964, 0.733214, 2.073842], [2.539928, 2.932856, 2.073842], [3.809891, 0.733214, 2.073842], [5.079855, 2.932856, 2.073842], [2.539928, 1.466428, 4.147684], [3.809891, 3.66607, 4.147684], [5.079855, 1.466428, 4.147684], [6.349819, 3.66607, 4.147684], [3.809891, 2.199642, 6.221527], [5.079855, 4.399284, 6.221527], [1.269964, 2.199642, 6.221527], [2.539928, 4.399284, 6.221527], [5.079855, 2.932856, 8.295369], [3.809891, 0.733214, 8.295369], [2.539928, 2.932856, 8.295369], [1.269964, 0.733214, 8.295369], [1.269964, 3.66607, 10.369211], [0.0, 1.466428, 10.369211], [3.809891, 3.66607, 10.369211], [2.539928, 1.466428, 10.369211]]}, "relaxed_by_dft_angstrom": {"symbols": ["Cu", "Cu", "Cu", "Cu", "Cu", "Cu", "Cu", "Cu", "Mn", "Cu", "Cu", "Cu", "Cu", "Cu", "Cu", "Cu", "Cu", "Cu", "Cu", "Cu", "Cu", "Cu", "Cu", "Cu"], "cell": [[5.079855, 0.0, 0.0], [2.539928, 4.399284, 0.0], [-1.269964, 0.733214, 12.443053]], "positions": [[1e-06, -1e-06, -0.02631], [1.268567, 2.200449, -0.007845], [2.540058, -0.002046, -0.004485], [3.811729, 2.200552, -0.004485], [1.260631, 0.728499, 2.044841], [2.539344, 2.943296, 2.044841], [3.818572, 0.728202, 2.044203], [5.080305, 2.932597, 2.078136], [2.539888, 1.466451, 4.148568], [3.809905, 3.666062, 4.148352], [5.079829, 1.466467, 4.148488], [6.349773, 3.666073, 4.148488], [3.819244, 2.20434, 6.253783], [5.080464, 4.388835, 6.253783], [1.261327, 2.204629, 6.254525], [2.539515, 4.399523, 6.219978], [5.079261, 2.933199, 8.321017], [3.81174, 0.732147, 8.302752], [2.540406, 2.9357, 8.299302], [1.26774, 0.731378, 8.299302], [1.272081, 3.664481, 10.365636], [0.002434, 1.465389, 10.365636], [3.807728, 3.667319, 10.368649], [2.537431, 1.467869, 10.363379]]}}], "run_times": ["r²SCAN equation of state in the DFT code (1 atoms): 16 s on 16 vCPUs (Intel Xeon).", "vibrations with the learned potential PET-OMat (108 atoms): 66 s on 16 vCPUs (Intel Xeon).", "search for sites, and vibrations, with the learned potential PET-OMat (108 atoms): 66 s on 16 vCPUs (Intel Xeon).", "r²SCAN relaxation, 3 runs (24 to 108 atoms): 39 to 739 s each on 16 vCPUs (AMD EPYC).", "r²SCAN relaxation, 5 runs (24 atoms): 69 to 2,581 s each on 60 vCPUs (AMD EPYC).", "search for states of lower symmetry with the learned potential PET-OMat (24 atoms): 22 s on 16 vCPUs (AMD EPYC)."]}